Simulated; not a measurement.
{"material": "amorphous Ga₀.₈Y₀.₂O₁.₅ on GaN", "family": "amorphous insulators on GaN and silicon carbide", "design": {"channel": "GaN", "host": "Ga", "guest": "Y", "share": 0.2, "nitrogen": 0}, "what": "one cell of amorphous Ga₀.₈Y₀.₂O₁.₅", "formula": "Ga37Y9O69", "method": "Quenched from the melt with the learned potential PET-MAD, which also gave the vibrations, and relaxed with its cell in r²SCAN (our DFT code). The gap with vibrations is from one snapshot, so its difference from the gap at rest is noisy. A gap is at Γ. It passes over one filled level for every 20 anions, and up to as many empty ones that are spread over fewer than ten atoms. The optical permittivity is from r²SCAN in VASP.", "check_against_measurements": {"summary": "Barriers for holes were compared with 18 photoemission values from three groups, mostly of simple oxides on GaN. A change of insulator within one group's values was 0.63 eV off, against 1.03 eV for predicting no change, but among the metal oxides alone it was hardly better than predicting no change. Barriers for electrons failed the same check (1.6 eV off, no better than no change), and oxynitrides, the interface's own dipole and the other properties are unchecked.", "properties": {"barrier for holes": {"bar": "missed, with an error in a change of 0.63 eV, where 0.5 was allowed and predicting no change gives 1.03", "least_change_taken_as_resolved": "0.65 eV"}}, "failed": {"barrier for electrons": "an error in a change of 1.63 eV, against a bar of 0.50 and 1.60 for predicting no change"}}, "known_limit": "Against 12 measured cases on GaN and SiC, ten of this method's conduction edges were within about 0.8 eV, as often high as low. MgO's was about 3 eV too low, and that of an oxide of Al and Ti 1.5 eV too high. So a change in the barrier for electrons between insulators was no better than predicting none.", "caveats": ["By our own rule, a cell is partly crystallised if its cations' strongest Bragg peak is over half a perfect crystal's. Glassy ones have 0.15 to 0.4 of it, and some lie between.", "The hybrid's gaps of these glasses can miss those of real films by about 2 eV either way. Silica's is 9.9 eV against a measured 8.9 (Afanas'ev and Stesmans, 2000), and MgO's barriers on GaN are 2.3 eV for holes and 0.1 for electrons, against a measured 1.2 and 2.8 (Supardan and colleagues, 2019)."], "quench_ps": 14.4, "partly_crystallised": false, "density_g_cm3": 5.031, "optical_permittivity_zz": 3.464, "gap_ev": {"r2scan": 2.935, "hse06": 4.052, "dielectric_dependent_pbe0": 5.168, "dielectric_dependent_pbe0_with_vibrations": 5.024}, "cations": {"Ga": {"anions_around": 4.486, "median_bond_angstrom": 1.888}, "Y": {"anions_around": 6.333, "median_bond_angstrom": 2.291}}, "largest_force_left_ev_angstrom": 0.036, "structure_from_learned_potential": {"lattice_angstrom": [[11.435, 0.0, 0.0], [0.0, 11.435, 0.0], [0.0, 0.0, 11.435]], "sites_fractional": [["O", 0.6822, 0.2181, 0.6541], ["Ga", 0.4566, 0.5907, 0.9544], ["Ga", 0.8146, 0.338, 0.2796], ["O", 0.6789, 0.8355, 0.3599], ["O", 0.8368, 0.6451, 0.7775], ["O", 0.1267, 0.3988, 0.0709], ["O", 0.7512, 0.6537, 0.2383], ["Ga", 0.387, 0.3659, 0.0353], ["O", 0.7925, 0.556, 0.5119], ["O", 0.3081, 0.6154, 0.7126], ["O", 0.9537, 0.9436, 0.8502], ["O", 0.4686, 0.7309, 0.4149], ["O", 0.6566, 0.7275, 0.5943], ["O", 0.5277, 0.2609, 0.4084], ["O", 0.3076, 0.2366, 0.983], ["Ga", 0.5205, 0.0481, 0.189], ["Y", 0.8272, 0.0443, 0.7435], ["O", 0.8786, 0.2215, 0.814], ["O", 0.9042, 0.7719, 0.5286], ["Y", 0.2685, 0.4311, 0.7393], ["Ga", 0.003, 0.9947, 0.9963], ["Ga", 0.1365, 0.5604, 0.0347], ["Ga", 0.8989, 0.4303, 0.5017], ["Y", 0.5586, 0.7952, 0.7524], ["Ga", 0.7803, 0.3214, 0.7356], ["O", 0.1784, 0.3964, 0.3047], ["Ga", 0.0142, 0.2796, 0.7344], ["Ga", 0.4069, 0.3795, 0.4926], ["Ga", 0.4212, 0.1192, 0.4189], ["O", 0.5068, 0.4855, 0.4081], ["O", 0.4312, 0.3512, 0.6511], ["O", 0.9231, 0.474, 0.2763], ["O", 0.6916, 0.4075, 0.8298], ["O", 0.5055, 0.1895, 0.8374], ["O", 0.1245, 0.6046, 0.881], ["Ga", 0.4965, 0.8777, 0.3606], ["O", 0.3269, 0.0379, 0.7974], ["O", 0.5706, 0.6279, 0.8406], ["O", 0.1767, 0.9146, 0.2582], ["Ga", 0.6773, 0.4155, 0.0536], ["O", 0.0352, 0.5363, 0.4905], ["Ga", 0.1179, 0.7819, 0.1791], ["O", 0.5307, 0.8989, 0.9359], ["O", 0.7763, 0.171, 0.2783], ["Ga", 0.5325, 0.3765, 0.2916], ["O", 0.5165, 0.6821, 0.0824], ["O", 0.0058, 0.7162, 0.2866], ["O", 0.3171, 0.9725, 0.037], ["Ga", 0.906, 0.6164, 0.2029], ["Ga", 0.3673, 0.991, 0.6428], ["Ga", 0.2539, 0.03, 0.1738], ["Ga", 0.1454, 0.259, 0.9804], ["O", 0.7211, 0.2644, 0.0358], ["O", 0.3645, 0.732, 0.9276], ["O", 0.6764, 0.0089, 0.1446], ["Ga", 0.8105, 0.8879, 0.4563], ["O", 0.1249, 0.3316, 0.8373], ["Ga", 0.7811, 0.135, 0.1148], ["Ga", 0.3844, 0.0933, 0.937], ["O", 0.5275, 0.4392, 0.0117], ["O", 0.3616, 0.9584, 0.4301], ["Y", 0.9812, 0.7403, 0.8946], ["Y", 0.3277, 0.6894, 0.537], ["O", 0.9763, 0.6153, 0.0596], ["O", 0.3991, 0.3521, 0.1986], ["Ga", 0.2425, 0.7054, 0.827], ["Ga", 0.8051, 0.673, 0.6212], ["O", 0.3735, 0.1163, 0.2494], ["O", 0.2146, 0.0087, 0.5945], ["O", 0.1661, 0.7772, 0.4738], ["O", 0.308, 0.2474, 0.4324], ["O", 0.7845, 0.0125, 0.5496], ["Ga", 0.0281, 0.6946, 0.4465], ["O", 0.5598, 0.038, 0.357], ["Ga", 0.688, 0.9194, 0.9547], ["O", 0.9127, 0.0462, 0.112], ["Ga", 0.2748, 0.2644, 0.2693], ["O", 0.5059, 0.1326, 0.05], ["O", 0.3283, 0.4842, 0.9373], ["Y", 0.6385, 0.6367, 0.415], ["O", 0.1342, 0.8132, 0.7874], ["O", 0.8796, 0.9372, 0.3171], ["O", 0.4686, 0.8911, 0.1965], ["Y", 0.1369, 0.001, 0.7718], ["O", 0.2109, 0.6614, 0.1334], ["Ga", 0.6202, 0.1783, 0.9432], ["O", 0.742, 0.5571, 0.0116], ["O", 0.4057, 0.8368, 0.6493], ["Ga", 0.6735, 0.6773, 0.099], ["O", 0.7577, 0.8152, 0.0658], ["Ga", 0.5213, 0.2235, 0.6834], ["O", 0.1534, 0.3166, 0.6134], ["O", 0.0192, 0.1262, 0.6656], ["O", 0.4729, 0.1022, 0.5842], ["O", 0.7203, 0.8855, 0.7967], ["O", 0.1623, 0.1694, 0.187], ["Ga", 0.4273, 0.8337, 0.0445], ["Ga", 0.1032, 0.1768, 0.5333], ["Ga", 0.198, 0.9362, 0.4366], ["Ga", 0.7164, 0.5616, 0.847], ["O", 0.0519, 0.8493, 0.0461], ["Ga", 0.759, 0.89, 0.2207], ["O", 0.1056, 0.1068, 0.9441], ["O", 0.0176, 0.2915, 0.4381], ["Y", 0.6925, 0.1606, 0.4575], ["O", 0.9362, 0.2761, 0.1814], ["O", 0.7391, 0.071, 0.932], ["O", 0.784, 0.3337, 0.4374], ["Y", 0.9814, 0.1118, 0.2818], ["Ga", 0.1448, 0.4118, 0.4678], ["O", 0.9086, 0.3852, 0.6586], ["O", 0.2844, 0.4883, 0.5171], ["Ga", 0.048, 0.3853, 0.2135], ["O", 0.6737, 0.4072, 0.2192], ["O", 0.0998, 0.0642, 0.4192]]}, "structure_after_r2scan": {"lattice_angstrom": [[11.493, -0.238, 0.099], [-0.238, 11.367, -0.084], [0.099, -0.084, 11.336]], "sites_fractional": [["O", 0.6704, 0.2478, 0.6524], ["Ga", 0.4628, 0.5895, 0.9584], ["Ga", 0.8127, 0.3474, 0.2856], ["O", 0.6759, 0.8439, 0.3484], ["O", 0.8449, 0.6504, 0.7808], ["O", 0.1311, 0.3941, 0.0656], ["O", 0.754, 0.6476, 0.2462], ["Ga", 0.3879, 0.3642, 0.0407], ["O", 0.7713, 0.5763, 0.5421], ["O", 0.3305, 0.6162, 0.7053], ["O", 0.9546, 0.9283, 0.853], ["O", 0.4672, 0.7324, 0.4089], ["O", 0.6409, 0.7479, 0.5895], ["O", 0.5208, 0.2677, 0.4104], ["O", 0.3072, 0.2361, 0.9799], ["Ga", 0.5247, 0.0546, 0.1902], ["Y", 0.8393, 0.0296, 0.7367], ["O", 0.8755, 0.2128, 0.8055], ["O", 0.8956, 0.7853, 0.5299], ["Y", 0.2554, 0.4361, 0.7347], ["Ga", 0.9977, 0.9871, 0.0015], ["Ga", 0.1663, 0.5515, 0.0204], ["Ga", 0.874, 0.4603, 0.5293], ["Y", 0.5368, 0.7882, 0.7541], ["Ga", 0.7792, 0.3204, 0.749], ["O", 0.1693, 0.3931, 0.3026], ["Ga", 0.0117, 0.2741, 0.7257], ["Ga", 0.3968, 0.3797, 0.4942], ["Ga", 0.4195, 0.1211, 0.4179], ["O", 0.4995, 0.4905, 0.4098], ["O", 0.4161, 0.3519, 0.6554], ["O", 0.9246, 0.4746, 0.2661], ["O", 0.7094, 0.4116, 0.857], ["O", 0.5127, 0.1889, 0.8419], ["O", 0.1419, 0.5936, 0.8652], ["Ga", 0.5011, 0.8806, 0.3576], ["O", 0.3281, 0.0398, 0.7955], ["O", 0.5766, 0.6223, 0.839], ["O", 0.1962, 0.8983, 0.2563], ["Ga", 0.6809, 0.4096, 0.0379], ["O", 0.0203, 0.5357, 0.4901], ["Ga", 0.1224, 0.7728, 0.1745], ["O", 0.5393, 0.899, 0.9305], ["O", 0.7811, 0.1784, 0.2955], ["Ga", 0.5309, 0.3802, 0.2911], ["O", 0.5183, 0.6863, 0.0846], ["O", 0.0073, 0.7136, 0.2858], ["O", 0.3215, 0.9687, 0.0329], ["Ga", 0.9059, 0.6164, 0.1937], ["Ga", 0.3679, 0.9943, 0.6372], ["Ga", 0.258, 0.0243, 0.1725], ["Ga", 0.1459, 0.2539, 0.9754], ["O", 0.7266, 0.2567, 0.0286], ["O", 0.3784, 0.7319, 0.9172], ["O", 0.6801, 0.0303, 0.1426], ["Ga", 0.8021, 0.8959, 0.4519], ["O", 0.1215, 0.3245, 0.8351], ["Ga", 0.7972, 0.1569, 0.1286], ["Ga", 0.3858, 0.0965, 0.9357], ["O", 0.5282, 0.4405, 0.0153], ["O", 0.3633, 0.9554, 0.4348], ["Y", 0.9967, 0.7276, 0.8949], ["Y", 0.3243, 0.6831, 0.5251], ["O", 0.991, 0.6101, 0.0555], ["O", 0.3934, 0.3536, 0.2042], ["Ga", 0.257, 0.7095, 0.8142], ["Ga", 0.7859, 0.7108, 0.6422], ["O", 0.3741, 0.1158, 0.2512], ["O", 0.2188, 0.0278, 0.5929], ["O", 0.1619, 0.7708, 0.4788], ["O", 0.2988, 0.2403, 0.4362], ["O", 0.7746, 0.0204, 0.5493], ["Ga", 0.0169, 0.6985, 0.4485], ["O", 0.5598, 0.0452, 0.3583], ["Ga", 0.6983, 0.9013, 0.9385], ["O", 0.9038, 0.0404, 0.1159], ["Ga", 0.2674, 0.2619, 0.2731], ["O", 0.504, 0.1352, 0.0518], ["O", 0.3253, 0.4881, 0.9543], ["Y", 0.6348, 0.6438, 0.4194], ["O", 0.145, 0.8105, 0.7864], ["O", 0.8813, 0.9415, 0.3173], ["O", 0.4729, 0.8956, 0.1937], ["Y", 0.1396, 0.9992, 0.7741], ["O", 0.2227, 0.664, 0.1228], ["Ga", 0.6261, 0.1555, 0.9455], ["O", 0.7437, 0.5653, 0.0208], ["O", 0.3908, 0.8381, 0.6493], ["Ga", 0.6727, 0.6792, 0.1127], ["O", 0.7551, 0.8194, 0.0682], ["Ga", 0.5132, 0.2337, 0.6896], ["O", 0.1403, 0.3164, 0.6134], ["O", 0.021, 0.1134, 0.6668], ["O", 0.4757, 0.1097, 0.5834], ["O", 0.7256, 0.8547, 0.7802], ["O", 0.1626, 0.1574, 0.1909], ["Ga", 0.4323, 0.8363, 0.0425], ["Ga", 0.1186, 0.156, 0.533], ["Ga", 0.2009, 0.9253, 0.4287], ["Ga", 0.7239, 0.5712, 0.8555], ["O", 0.0533, 0.847, 0.0501], ["Ga", 0.7649, 0.9146, 0.2105], ["O", 0.1027, 0.1003, 0.9461], ["O", 0.0298, 0.257, 0.431], ["Y", 0.6852, 0.1714, 0.4679], ["O", 0.9314, 0.2727, 0.1727], ["O", 0.7369, 0.0545, 0.9046], ["O", 0.7854, 0.3528, 0.4449], ["Y", 0.9845, 0.1148, 0.2941], ["Ga", 0.1244, 0.4015, 0.4658], ["O", 0.9065, 0.3909, 0.6697], ["O", 0.2698, 0.4826, 0.5155], ["Ga", 0.0451, 0.3878, 0.2028], ["O", 0.6724, 0.3977, 0.2125], ["O", 0.0925, 0.0356, 0.4199]]}, "run_times": ["r²SCAN and HSE06 on the channel's crystal in our DFT code (4 atoms): 11 s on 16 vCPUs (Intel Xeon).", "melt, quench and vibrations of the glass with PET-MAD, 6 runs (115 atoms): 2,628 to 3,649 s each on 4 vCPUs (AMD EPYC).", "r²SCAN relaxation of the glass in our DFT code, 6 runs (115 atoms): 201 to 495 s each on 16 vCPUs (AMD EPYC).", "levels of the glass in our DFT code, once with HSE06 and twice with dielectric-dependent PBE0, 6 runs (115 atoms): 337 to 720 s each on 16 vCPUs (AMD EPYC, Intel Xeon).", "melt and quench of the insulator on the channel with PET-MAD, 10 runs (302 atoms): 763 to 1,830 s each on 16 vCPUs (AMD EPYC, Intel Xeon).", "r²SCAN relaxation of the stack in our DFT code, 10 runs (392 atoms): 367 to 997 s each on 16 vCPUs (Intel Xeon)."]}